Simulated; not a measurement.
{"formula": "Ba3Cu2Zn2Sb4", "space_group": "P-3m1", "property": "orbital make-up of the electronic states", "method": {"name": "r²SCAN+rVV10, with Löwdin's projections of the states", "program": "our DFT code", "known_error": "In our tests on 61 crystals, our DFT code and VASP agreed within 0.05 eV on a centre and 1 point on a share nine times in ten, but another choice of orbitals often changes a share by 10 to 60% of itself, and typically moves a centre by 0.1 eV, or by 0.3 for an early metal's d and 0.7 for a metal's p."}, "notes": ["Our DFT code projects the states on free atoms' orbitals, made orthogonal by Löwdin's method, and our own script averages over energy, so counts and shares are approximate.", "A shell's centre is the mean energy of the middle 80% of its filled states, over all its element's atoms, and its marks are the means around their 10% and 90% points. Its count includes its share of the bonds, so a formally empty shell has one too.", "In our tests against measurement (in arXiv:1505.05245 and arXiv:2007.11150), r²SCAN put the d states of Zn and Cd 1.6 to 3.2 eV too high.", "Energies are from the Fermi level, and states are counted down to −12 eV, or −17 for Ba 5p, Zn 3d, Sb 5s and Sb 5p. A shell may have gaps between its marks, so its centre is a mean and needn't be a level. Weight in a distant band can pull a mark far out, and the centre too.", "Densities of states are of both spins, and are converged to about 5%, except beside narrow peaks and in dips. Those at the Fermi level are averaged over about 0.1 eV, so beside a steep edge they take in its tail.", "The rest of the states lies in shells that aren't named, such as most elements' outer s, or in no orbital, as between the atoms. Most metals' empty p shells aren't projected on, so their neighbours' counts and shares take in part of that weight.", "The empty d shell of Ba is projected on for the shares, and not for the counts.", "The d shell of Ba is wide enough to take in part of the neighbours' states, so its weight at the Fermi level can be too high.", "These states are calculated without spin–orbit coupling, which would split Ba 5p and Sb 5p."], "caution": "The crystal's structure or ground state is in some doubt; see the notes after the results.", "values": {"filled_shells": {"Ba 5p": {"electrons_per_atom": 6.0, "centre_eV": -14.02, "lower_mark_eV": -14.2, "upper_mark_eV": -13.5}, "Cu 3d": {"electrons_per_atom": 9.8, "centre_eV": -3.0, "lower_mark_eV": -3.6, "upper_mark_eV": -2.1}, "Zn 3d": {"electrons_per_atom": 10.0, "centre_eV": -7.71, "lower_mark_eV": -7.8, "upper_mark_eV": -7.5}, "Sb 5s": {"electrons_per_atom": 1.8, "centre_eV": -9.55, "lower_mark_eV": -10.5, "upper_mark_eV": -6.3}, "Sb 5p": {"electrons_per_atom": 4.7, "centre_eV": -2.62, "lower_mark_eV": -5.0, "upper_mark_eV": -1.1}}, "states_at_the_fermi_level_per_eV_per_atom": 0.027, "mean_states_per_eV_per_atom_in_ranges_from_the_fermi_level": {"−1.5 to 0 eV": 0.37, "−0.3 to 0 eV": 0.022, "0 to 0.3 eV": 0.073, "0 to 1.5 eV": 0.35}, "shares_at_the_fermi_level_percent": {"Sb 5p": 43, "Ba 5d": 12, "Cu 3d": 9, "Sb 5s": 5, "the rest": 31}, "states_at_the_fermi_level_per_eV_per_atom_of_its_element": {"Ba 5d": 0.012, "Cu 3d": 0.014, "Zn 3d": 0.001, "Sb 5s": 0.004, "Sb 5p": 0.031}}, "structure": {"cell": {"a": 4.566, "c": 17.454}, "sites": [["Ba", "1a", 0, 0, 0], ["Ba", "2c", 0, 0, 0.2725], ["Cu", "2d", "1/3", "2/3", 0.1371], ["Zn", "2d", "1/3", "2/3", 0.5608], ["Sb", "2d", "1/3", "2/3", 0.4011], ["Sb", "2d", "1/3", "2/3", 0.8639]], "relaxed_in": "r²SCAN+rVV10", "starting_structure": "a calculated one from the Alexandria database"}, "ground_state": {"method": "r²SCAN+rVV10", "program": "our DFT code", "energy_above_hull_meV_per_atom": 28, "magnetic_order": "none"}, "notes_on_the_results": {"notes": ["Within 1.5 eV of the Fermi level the density of states, per eV and atom and averaged over about 0.1 eV, is highest (1.12) at −1.40 eV. It stays above half of that from −2.33 to −1.12 eV, which reaches beyond those 1.5 eV. Within 1.5 eV of the Fermi level it is lowest (0.022) at −0.10 eV.", "The remaining notes are on the crystal's structure and ground state.", "The ground state's bands, in r²SCAN+rVV10, touch or overlap only slightly, and that functional can close a real gap."]}, "run_times": {"this_property": ["Our DFT code, r²SCAN+rVV10 single point with density of states, 2 runs (11 atoms, 243 k-points, 1,156-point k-mesh for the density of states): 30 to 32 s each on 16 vCPUs (AMD EPYC).", "Of these, the runs added for the analysis of the shells (methods run: r²SCAN+rVV10) used 8.5 vCPU-minutes.", "Of these, the runs added for the analysis of the Fermi level (methods run: r²SCAN+rVV10) used 8.0 vCPU-minutes.", "A calculation may also rest on runs that weren't added for it."]}}